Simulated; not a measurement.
{"formula": "CaAg6Sn6", "space_group": "Immm", "property": "electric field gradients and quadrupole couplings", "method": {"name": "r²SCAN", "program": "dft", "known_error": "In our tests on 74 crystals, 83 quadrupole couplings of various elements lay typically 10% from the measured ones, and within 25% four times in five, though small ones can be far off."}, "notes": ["The gradients are for atoms at rest. Vzz is the tensor's principal value of largest size. A coupling is the size of eQVzz/h, for the isotope's tabulated quadrupole moment Q (Stone, IAEA, INDC(NDS)-0833, 2021). A site's number counts its element's sites in the structure's order.", "Spin–orbit coupling is left out, which can move the gradients at and beside Sn. In our tests it moved some heavy elements' by next to nothing, and Bi's in Bi₂Se₃ by over half.", "The remaining notes are on the crystal's structure and ground state.", "r²SCAN puts grey tin, the reference for Sn, about 0.1 eV per atom too far below white tin, the metal (against the real difference in Mehl et al., arXiv:2010.07168). So a metal's formation energy can be about 0.1 eV too high for each Sn atom, as our fit to measured intermetallics also finds, with a wide scatter. That changes its energy above the hull only where elemental Sn is a competing phase."], "caution": "Some of these results are doubtful; see the notes after them.", "structure": {"cell": {"a": 5.893, "b": 9.605, "c": 10.219}, "sites": [["Ca", "2a", 0, 0, 0], ["Ag", "4h", 0, 0.2475, 0.5], ["Ag", "8k", 0.25, 0.25, 0.25], ["Sn", "4g", 0, 0.3469, 0], ["Sn", "4i", 0, 0, 0.3328], ["Sn", "4j", 0.5, 0, 0.1627]], "relaxed_in": "r²SCAN", "starting_structure": "a calculated one from the Alexandria database"}, "values": {"sites": {"Ca": {"Vzz_1e21_V_per_m2": 0.55, "asymmetry": 0.44, "Vzz_axis": "along b (towards a neighbouring Sn)", "isotope": "43Ca", "quadrupole_coupling_size_MHz": 0.545, "highest_NQR_line_MHz": 0.115}, "Ag1": {"Vzz_1e21_V_per_m2": -1.21, "asymmetry": 0.13}, "Ag2": {"Vzz_1e21_V_per_m2": -1.65, "asymmetry": 0.41}, "Sn1": {"Vzz_1e21_V_per_m2": -11.9, "asymmetry": 0.09}, "Sn2": {"Vzz_1e21_V_per_m2": 13.0, "asymmetry": 0.82}, "Sn3": {"Vzz_1e21_V_per_m2": 8.72, "asymmetry": 0.16}}}, "ground_state": {"method": "r²SCAN", "program": "dft", "energy_above_hull_meV_per_atom": 76, "magnetic_order": "none"}, "notes_on_the_results": {"notes": ["At Ca, a coarser mesh of k-points changes the gradient by 5%.", "At Ag1, Ag2, Sn1, Sn2 and Sn3, a coarser mesh of k-points may change the gradient by up to a quarter, or by 0.04 × 10²¹ V/m² where it is small.", "Where the asymmetry is near 1, Vzz's sign and axis say little."]}, "run_times": {"this_property": ["r²SCAN single point with electric field gradients, 2 runs (13 atoms): 12 s (320 k-points) and 14 s (720 k-points) on 16 vCPUs (AMD EPYC)."]}}